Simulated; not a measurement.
{"formula": "Cs2O", "space_group": "R-3m", "property": "point defect", "of": {"defect": "Ba on Cs's site"}, "method": {"name": "HSE06 supercell at one k-point, with the atoms held where r²SCAN+rVV10 left them after a search in PBEsol, and corrected for its size", "program": "VASP 6.6.1, with our DFT code for the band gap and the permittivities, and pydefect 0.10.1 for the correction"}, "notes": ["Charges from +1 to −1 were calculated, in a supercell of 48 atoms whose images lie 11.5 Å apart. There, at one mean-value k-point, away from Γ, VASP relaxed twelve defect structures with PBEsol, and then, with r²SCAN+rVV10, the best at each charge that the defect held. A relaxation stops, often at its first step in the second functional, once it is predicted to gain under 4 meV more in the first or 8 meV in the second, and that gain is counted. One that runs out of steps may have up to 50 meV left. The size correction (after Kumagai and Oba) uses a static permittivity of 5.5 to 13.6 by axis.", "Only the nearest neighbours are listed, so longer bonds may be left out.", "The remaining notes are on the crystal's structure and ground state.", "The gap in r²SCAN+rVV10 is typically 20 to 30% too narrow, by our tests."], "caution": "Some of these results are doubtful; see the notes after them.", "values": {"host_band_gap_eV": 2.26, "stable_charges": [1, 0], "transition_levels": [{"charges": "+1/0", "above_valence_band_eV": 2.08, "below_conduction_band_eV": 0.18}]}, "structure": {"cell": {"a": 4.132, "c": 19.421}, "sites": [["Cs", "6c", 0, 0, 0.2553], ["O", "3a", 0, 0, 0]], "relaxed_in": "r²SCAN+rVV10", "starting_structure": "a measured one from the Crystallography Open Database"}, "ground_state": {"method": "r²SCAN+rVV10", "program": "our DFT code", "energy_above_hull_meV_per_atom": 0, "magnetic_order": "none"}, "notes_on_the_results": {"notes": ["VASP then ran HSE06 on three of the defect's structures and on the perfect cell, with the atoms held. Those are the states that were stable in r²SCAN or might become so, and the hybrid hasn't tested any other charge. The valence-band top is the perfect cell's highest level, moved by r²SCAN's step from its k-point to the true top, and the gap of 2.3 eV is HSE06's by our DFT code.", "As the Fermi level rises through the gap, the defect's charge goes from +1 to 0. (+1/0) lies 2.08 eV above the valence-band top and 0.18 eV below the conduction-band bottom. No negative state was found to be stable in the gap (though the crossing (0/−1) lies only 0.45 eV inside the conduction band).", "Counting from the valence-band top, the study from r²SCAN+rVV10's energies, in the same gap, has (+1/0) at 2.06 eV.", "At a charge of +1, it has 3 O at 2.45 Å, where Cs had 3 O at 2.83 Å. At a charge of 0, with one unpaired electron, it has 3 O at 2.49 Å, where Cs had 3 O at 2.83 Å, and lies 0.6 Å off the site.", "At a charge of −1 the extra electrons spread widely from each of the search's usual starting structures that settled in PBEsol, whose conduction band lies too low. So four distorted starting structures were relaxed again at a k-point where that band lies 0.84 eV higher. None gave a settled structure with those electrons localised in the gap. A DX centre isn't ruled out."], "on_the_method": {"known_error": "Twenty donors' levels were 0.13 eV from measured ones on average, but the eight deeper than 0.1 eV were 0.3 off and the worst 1.2."}}, "run_times": {"this_property": ["Our DFT code, r²SCAN single point, 2 runs (3 atoms): 4 s (108 k-points) and 6 s (500 k-points) on 4 vCPUs (AMD EPYC).", "Our DFT code, r²SCAN single point with band energies, 3 runs (3 atoms, 108 k-points): from 4 s (bands at 11 k-points) to 5 s (bands at 19 k-points) on 4 vCPUs (AMD EPYC), summing to 14 s.", "Our DFT code, HSE06 single point with band energies (3 atoms, 108 k-points, bands at 1 k-point): 6 s on 16 vCPUs (AMD EPYC).", "Our DFT code, r²SCAN single point with band energies (3 atoms, 196 k-points, bands at 4 k-points): 3 s on 4 vCPUs (AMD EPYC 9R45).", "Our DFT code, r²SCAN DFPT Γ-point phonons, permittivity and Born charges with their ground state (3 atoms, 196 k-points, further k-points of its own for the field's response): 29 s on 4 vCPUs (Intel Xeon Platinum 8488C).", "pydefect, finite-size charge corrections, 13 runs: 1 to 3 s each on 4 vCPUs, summing to 28 s.", "Its runs, timed or not, include those on the perfect crystal, and the semilocal search for the defect's structures."]}}